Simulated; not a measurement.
{"formula": "SrNiSi2O6", "space_group": "C2/c", "property": "shifts of the vibrations at Γ with pressure", "method": {"name": "harmonic modes at Γ, from force constants by displacements in r²SCAN+U, in cells with 2% less and more volume, with the shape and atoms relaxed, in the same magnetic order", "program": "The DFT code, with our own scripts for the modes and their slopes", "known_error": "We haven't tested a magnet's slopes against measurement, but in 14 insulators without moments, half of 62 measured slopes, all under 10 cm⁻¹ per GPa, were met within 0.4."}, "notes": ["A Grüneisen parameter is −d ln ν/d ln V, and a slope is that times the frequency over the bulk modulus, both at zero pressure and 0 K.", "In our tests, two codes' Grüneisen parameters differed by up to 0.15 for lines above 170 cm⁻¹, and mostly by up to 0.4 for those from 90 to 150, and none under 90 was compared. For a line near 90 cm⁻¹ that pressure softens fast, they were −5.9 and −4.4.", "Polar modes are taken at their transverse frequencies.", "The cell's angles change too, so the axes' changes needn't add up to the volume's.", "The remaining notes are on the crystal's structure and ground state.", "In our tests on oxides of divalent Mn or Ni, the gap in r²SCAN with a U was mostly too narrow, by up to 1.8 eV.", "r²SCAN+U can choose the wrong magnetic order, or give one to a crystal that really has none."], "values": {"highest_mode_slope_cm-1_per_GPa": 4.8, "highest_mode_gruneisen_parameter": 0.59, "least_gruneisen_parameter_of_modes_from_50_cm-1": -0.9, "modes": [{"frequency_cm-1": 72, "symmetry": "Bu", "allowed_in": "infrared", "gruneisen_parameter": -0.9, "slope_cm-1_per_GPa": -0.5, "kinetic_energy_and_motion": "Sr 51%, O 34%"}, {"frequency_cm-1": 76, "symmetry": "Bg", "allowed_in": "Raman", "gruneisen_parameter": 1.5, "slope_cm-1_per_GPa": 0.9, "kinetic_energy_and_motion": "Sr 81%"}, {"frequency_cm-1": 132, "symmetry": "Ag", "allowed_in": "Raman", "gruneisen_parameter": 1.1, "slope_cm-1_per_GPa": 1.2, "kinetic_energy_and_motion": "Sr 79%"}, {"frequency_cm-1": 139, "symmetry": "Bg", "allowed_in": "Raman", "gruneisen_parameter": 0.8, "slope_cm-1_per_GPa": 0.9, "kinetic_energy_and_motion": "Sr 69%, O 25%"}, {"frequency_cm-1": 160, "symmetry": "Bg", "allowed_in": "Raman", "gruneisen_parameter": 1.5, "slope_cm-1_per_GPa": 1.9, "kinetic_energy_and_motion": "O 42%, Sr 23%, Ni 22%"}, {"frequency_cm-1": 162, "symmetry": "Ag", "allowed_in": "Raman", "gruneisen_parameter": 1.8, "slope_cm-1_per_GPa": 2.3, "kinetic_energy_and_motion": "O 57%, Si 43%"}, {"frequency_cm-1": 178, "symmetry": "Au", "allowed_in": "infrared", "gruneisen_parameter": 0.96, "slope_cm-1_per_GPa": 1.3, "kinetic_energy_and_motion": "Ni 39%, Sr 38%, O 17%"}, {"frequency_cm-1": 179, "symmetry": "Bg", "allowed_in": "Raman", "gruneisen_parameter": 1.32, "slope_cm-1_per_GPa": 1.9, "kinetic_energy_and_motion": "Ni 62%, O 17%"}, {"frequency_cm-1": 190, "symmetry": "Bu", "allowed_in": "infrared", "gruneisen_parameter": 1.23, "slope_cm-1_per_GPa": 1.8, "kinetic_energy_and_motion": "Sr 65%, Ni 21%"}, {"frequency_cm-1": 194, "symmetry": "Bu", "allowed_in": "infrared", "gruneisen_parameter": 1.89, "slope_cm-1_per_GPa": 2.9, "kinetic_energy_and_motion": "O 46%, Ni 30%, Si 20%"}, {"frequency_cm-1": 196, "symmetry": "Au", "allowed_in": "infrared", "gruneisen_parameter": 1.62, "slope_cm-1_per_GPa": 2.5, "kinetic_energy_and_motion": "O 47%, Sr 30%, Si 16%"}, {"frequency_cm-1": 197, "symmetry": "Ag", "allowed_in": "Raman", "gruneisen_parameter": 1.58, "slope_cm-1_per_GPa": 2.5, "kinetic_energy_and_motion": "Ni 88%"}, {"frequency_cm-1": 223, "symmetry": "Bu", "allowed_in": "infrared", "gruneisen_parameter": 2.83, "slope_cm-1_per_GPa": 5.0, "kinetic_energy_and_motion": "O 55%, Ni 38%"}, {"frequency_cm-1": 236, "symmetry": "Ag", "allowed_in": "Raman", "gruneisen_parameter": 1.13, "slope_cm-1_per_GPa": 2.1, "kinetic_energy_and_motion": "O 78%, Si 20%"}, {"frequency_cm-1": 241, "symmetry": "Bg", "allowed_in": "Raman", "gruneisen_parameter": 0.76, "slope_cm-1_per_GPa": 1.4, "kinetic_energy_and_motion": "Ni 72%, O 19%"}, {"frequency_cm-1": 260, "symmetry": "Au", "allowed_in": "infrared", "gruneisen_parameter": 2.95, "slope_cm-1_per_GPa": 6.0, "kinetic_energy_and_motion": "O 56%, Ni 31%"}, {"frequency_cm-1": 267, "symmetry": "Ag", "allowed_in": "Raman", "gruneisen_parameter": 2.11, "slope_cm-1_per_GPa": 4.4, "kinetic_energy_and_motion": "O 67%, Si 16%"}, {"frequency_cm-1": 269, "symmetry": "Bu", "allowed_in": "infrared", "gruneisen_parameter": 1.21, "slope_cm-1_per_GPa": 2.5, "kinetic_energy_and_motion": "O 62%, Ni 18%"}, {"frequency_cm-1": 275, "symmetry": "Bg", "allowed_in": "Raman", "gruneisen_parameter": 2.79, "slope_cm-1_per_GPa": 6.0, "kinetic_energy_and_motion": "O 57%, Ni 23%"}, {"frequency_cm-1": 286, "symmetry": "Bu", "allowed_in": "infrared", "gruneisen_parameter": 0.94, "slope_cm-1_per_GPa": 2.1, "kinetic_energy_and_motion": "O 70%, Ni 20%"}, {"frequency_cm-1": 305, "symmetry": "Ag", "allowed_in": "Raman", "gruneisen_parameter": 1.26, "slope_cm-1_per_GPa": 3.0, "kinetic_energy_and_motion": "O 90%"}, {"frequency_cm-1": 310, "symmetry": "Au", "allowed_in": "infrared", "gruneisen_parameter": 0.63, "slope_cm-1_per_GPa": 1.5, "kinetic_energy_and_motion": "O 89%"}, {"frequency_cm-1": 332, "symmetry": "Bg", "allowed_in": "Raman", "gruneisen_parameter": 1.07, "slope_cm-1_per_GPa": 2.8, "kinetic_energy_and_motion": "O 84%"}, {"frequency_cm-1": 337, "symmetry": "Bg", "allowed_in": "Raman", "gruneisen_parameter": 0.96, "slope_cm-1_per_GPa": 2.5, "kinetic_energy_and_motion": "O 85%"}, {"frequency_cm-1": 346, "symmetry": "Bu", "allowed_in": "infrared", "gruneisen_parameter": 1.32, "slope_cm-1_per_GPa": 3.6, "kinetic_energy_and_motion": "O 66%, Si 26%"}, {"frequency_cm-1": 350, "symmetry": "Au", "allowed_in": "infrared", "gruneisen_parameter": 0.61, "slope_cm-1_per_GPa": 1.7, "kinetic_energy_and_motion": "O 97%"}, {"frequency_cm-1": 356, "symmetry": "Ag", "allowed_in": "Raman", "gruneisen_parameter": 1.2, "slope_cm-1_per_GPa": 3.4, "kinetic_energy_and_motion": "O 78%, Si 18%"}, {"frequency_cm-1": 373, "symmetry": "Bg", "allowed_in": "Raman", "gruneisen_parameter": 0.8, "slope_cm-1_per_GPa": 2.4, "kinetic_energy_and_motion": "O 81%"}, {"frequency_cm-1": 381, "symmetry": "Ag", "allowed_in": "Raman", "gruneisen_parameter": 0.79, "slope_cm-1_per_GPa": 2.4, "kinetic_energy_and_motion": "O 90%"}, {"frequency_cm-1": 394, "symmetry": "Bu", "allowed_in": "infrared", "gruneisen_parameter": 0.66, "slope_cm-1_per_GPa": 2.0, "kinetic_energy_and_motion": "O 87%"}, {"frequency_cm-1": 406, "symmetry": "Au", "allowed_in": "infrared", "gruneisen_parameter": 0.74, "slope_cm-1_per_GPa": 2.4, "kinetic_energy_and_motion": "O 69%, Si 29%"}, {"frequency_cm-1": 440, "symmetry": "Bg", "allowed_in": "Raman", "gruneisen_parameter": 0.51, "slope_cm-1_per_GPa": 1.8, "kinetic_energy_and_motion": "O 67%, Si 29%"}, {"frequency_cm-1": 441, "symmetry": "Bu", "allowed_in": "infrared", "gruneisen_parameter": 0.33, "slope_cm-1_per_GPa": 1.1, "kinetic_energy_and_motion": "O 69%, Si 26%"}, {"frequency_cm-1": 458, "symmetry": "Au", "allowed_in": "infrared", "gruneisen_parameter": 0.65, "slope_cm-1_per_GPa": 2.3, "kinetic_energy_and_motion": "O 73%, Si 24%"}, {"frequency_cm-1": 489, "symmetry": "Bu", "allowed_in": "infrared", "gruneisen_parameter": 0.52, "slope_cm-1_per_GPa": 2.0, "kinetic_energy_and_motion": "O 71%, Si 27%"}, {"frequency_cm-1": 494, "symmetry": "Ag", "allowed_in": "Raman", "gruneisen_parameter": 0.45, "slope_cm-1_per_GPa": 1.7, "kinetic_energy_and_motion": "O 77%, Si 23%"}, {"frequency_cm-1": 499, "symmetry": "Au", "allowed_in": "infrared", "gruneisen_parameter": 0.62, "slope_cm-1_per_GPa": 2.4, "kinetic_energy_and_motion": "O 80%, Si 20%"}, {"frequency_cm-1": 512, "symmetry": "Ag", "allowed_in": "Raman", "gruneisen_parameter": 0.5, "slope_cm-1_per_GPa": 2.0, "kinetic_energy_and_motion": "O 70%, Si 30%"}, {"frequency_cm-1": 515, "symmetry": "Bg", "allowed_in": "Raman", "gruneisen_parameter": 0.67, "slope_cm-1_per_GPa": 2.7, "kinetic_energy_and_motion": "O 98%"}, {"frequency_cm-1": 520, "symmetry": "Au", "allowed_in": "infrared", "gruneisen_parameter": 0.63, "slope_cm-1_per_GPa": 2.6, "kinetic_energy_and_motion": "O 99%"}, {"frequency_cm-1": 534, "symmetry": "Bg", "allowed_in": "Raman", "gruneisen_parameter": 0.53, "slope_cm-1_per_GPa": 2.2, "kinetic_energy_and_motion": "O 75%, Si 23%"}, {"frequency_cm-1": 624, "symmetry": "Bu", "allowed_in": "infrared", "gruneisen_parameter": 0.6, "slope_cm-1_per_GPa": 2.9, "kinetic_energy_and_motion": "O 64%, Si 34%"}, {"frequency_cm-1": 658, "symmetry": "Ag", "allowed_in": "Raman", "gruneisen_parameter": 0.68, "slope_cm-1_per_GPa": 3.5, "kinetic_energy_and_motion": "O 70%, Si 30%"}, {"frequency_cm-1": 670, "symmetry": "Au", "allowed_in": "infrared", "gruneisen_parameter": 0.41, "slope_cm-1_per_GPa": 2.2, "kinetic_energy_and_motion": "Si 85%, O 15%; stretches Si–O"}, {"frequency_cm-1": 700, "symmetry": "Bg", "allowed_in": "Raman", "gruneisen_parameter": 0.48, "slope_cm-1_per_GPa": 2.6, "kinetic_energy_and_motion": "Si 80%, O 20%; stretches Si–O"}, {"frequency_cm-1": 855, "symmetry": "Bu", "allowed_in": "infrared", "gruneisen_parameter": 0.65, "slope_cm-1_per_GPa": 4.4, "kinetic_energy_and_motion": "O 80%, Si 20%; stretches Si–O"}, {"frequency_cm-1": 856, "symmetry": "Ag", "allowed_in": "Raman", "gruneisen_parameter": 0.65, "slope_cm-1_per_GPa": 4.4, "kinetic_energy_and_motion": "O 80%, Si 20%; stretches Si–O"}, {"frequency_cm-1": 893, "symmetry": "Bg", "allowed_in": "Raman", "gruneisen_parameter": 0.81, "slope_cm-1_per_GPa": 5.7, "kinetic_energy_and_motion": "O 82%, Si 18%; stretches Si–O"}, {"frequency_cm-1": 894, "symmetry": "Au", "allowed_in": "infrared", "gruneisen_parameter": 0.87, "slope_cm-1_per_GPa": 6.1, "kinetic_energy_and_motion": "O 81%, Si 19%; stretches Si–O"}, {"frequency_cm-1": 946, "symmetry": "Bu", "allowed_in": "infrared", "gruneisen_parameter": 0.79, "slope_cm-1_per_GPa": 5.9, "kinetic_energy_and_motion": "O 66%, Si 34%; stretches Si–O"}, {"frequency_cm-1": 958, "symmetry": "Au", "allowed_in": "infrared", "gruneisen_parameter": 0.61, "slope_cm-1_per_GPa": 4.6, "kinetic_energy_and_motion": "O 88%; stretches Si–O"}, {"frequency_cm-1": 967, "symmetry": "Bg", "allowed_in": "Raman", "gruneisen_parameter": 0.61, "slope_cm-1_per_GPa": 4.7, "kinetic_energy_and_motion": "O 85%; stretches Si–O"}, {"frequency_cm-1": 995, "symmetry": "Ag", "allowed_in": "Raman", "gruneisen_parameter": 0.63, "slope_cm-1_per_GPa": 4.9, "kinetic_energy_and_motion": "O 69%, Si 31%; stretches Si–O"}, {"frequency_cm-1": 1019, "symmetry": "Bg", "allowed_in": "Raman", "gruneisen_parameter": 0.64, "slope_cm-1_per_GPa": 5.1, "kinetic_energy_and_motion": "O 54%, Si 45%; stretches Si–O"}, {"frequency_cm-1": 1025, "symmetry": "Ag", "allowed_in": "Raman", "gruneisen_parameter": 0.7, "slope_cm-1_per_GPa": 5.7, "kinetic_energy_and_motion": "O 55%, Si 45%; stretches Si–O"}, {"frequency_cm-1": 1025, "symmetry": "Bu", "allowed_in": "infrared", "gruneisen_parameter": 0.57, "slope_cm-1_per_GPa": 4.6, "kinetic_energy_and_motion": "O 55%, Si 45%; stretches Si–O"}, {"frequency_cm-1": 1034, "symmetry": "Au", "allowed_in": "infrared", "gruneisen_parameter": 0.59, "slope_cm-1_per_GPa": 4.8, "kinetic_energy_and_motion": "O 56%, Si 44%; stretches Si–O"}], "bulk_modulus_GPa": 127, "percent_change_of_axes_for_1_percent_of_volume": {"a": 0.35, "b": 0.38, "c": 0.31}}, "structure": {"cell": {"a": 9.822, "b": 9.184, "c": 5.261, "beta": 104.9}, "sites": [["Sr", "4e", 0, 0.1992, 0.25], ["Ni", "4e", 0, 0.5921, 0.25], ["Si", "8f", 0.2166, 0.0909, 0.7892], ["O", "8f", 0.1145, 0.4215, 0.1361], ["O", "8f", 0.1463, 0.2461, 0.7085], ["O", "8f", 0.1531, 0.0151, 0.0226]], "relaxed_in": "r²SCAN+U (U = 2.4 eV on Ni)", "starting_structure": "a calculated one from the Open Quantum Materials Database"}, "ground_state": {"method": "r²SCAN+U", "program": "dft", "energy_above_hull_meV_per_atom": 0, "magnetic_order": "antiferromagnetic"}, "notes_on_the_results": {"notes": ["A separate calculation of its harmonic spectrum, by frozen waves, found no imaginary mode at its own wavevectors."]}, "run_times": {"this_property": ["r²SCAN+U relaxation in a fixed cell, 7 runs (40 atoms, 84 k-points, spin-polarised): from 47 s (2 steps) to 92 s (5 steps) on 16 vCPUs (AMD EPYC), summing to 7.9 min.", "r²SCAN+U finite-difference Γ-point phonons with their ground state, 3 runs (40 atoms, 24 k-points, spin-polarised): 9.1 to 23 min each on 16 vCPUs, summing to 45 min.", "Together these used 14 vCPU-hours."]}}